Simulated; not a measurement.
{"formula": "Sr4CaMn2O6S2", "space_group": "P-4m2", "property": "vacancy", "of": {"defect": "Sr vacancy", "site": ["Sr", "2g", 0, 0.5, 0.2041], "ends_as": "Ca on Sr's site beside a vacancy of Ca", "charge": 0}, "method": {"name": "r²SCAN supercell, relaxed in a fixed cell", "program": "dft", "known_error": "In 25 pure metals the vacancy's energy was 0.3 eV from the measured one on average and up to 1.1 eV off; no alloy or metallic compound was checked, and of magnetic compounds only two oxides, whose O vacancies were 0.3 and 0.9 eV too high."}, "notes": ["It is in a ferromagnetic supercell of 75 atoms that repeats every 8.6 Å.", "In the compound the chemical potential of Sr is at most its element's, and wherever it is lower, the vacancy costs less by as much.", "An element's sites are numbered in the order in which the structure lists them.", "The remaining notes are on the crystal's structure and ground state.", "Without a U, r²SCAN can turn an insulating oxide or halide with moments into a metal.", "r²SCAN can give a metal moments that are too large, or that the real one lacks, and can choose the wrong order."], "caution": "The crystal's structure or ground state is in some doubt; see the notes after the results.", "structure": {"cell": {"a": 3.86, "c": 16.893}, "sites": [["Sr", "2g", 0, 0.5, 0.2041], ["Sr", "2g", 0, 0.5, 0.4199], ["Ca", "1a", 0, 0, 0], ["Mn", "2g", 0, 0.5, 0.6821], ["O", "2e", 0, 0, 0.3015], ["O", "2f", 0.5, 0.5, 0.3017], ["O", "2g", 0, 0.5, 0.5652], ["S", "2g", 0, 0.5, 0.8882]], "relaxed_in": "r²SCAN", "starting_structure": "a calculated one from the Materials Project"}, "values": {"formation_energy_with_its_atom_put_in_its_element_eV": 3.82, "the_same_with_no_atom_moved_eV": 7.06, "element_as": "fcc Sr (space group Fm-3m, ferromagnetic in r²SCAN, unlike the real metal; the moments lower that metal by about 8 meV per Sr atom)", "change_of_net_moment_muB": -2.0}, "ground_state": {"method": "r²SCAN", "program": "dft", "energy_above_hull_meV_per_atom": 93, "magnetic_order": "ferromagnetic", "kind_of_order_is_decided_in_this_method": false}, "notes_on_the_results": {"notes": ["Of the sites that DFT relaxed, the cheapest is Sr1.", "Relaxing moves the nearest atoms: 4 O by under 0.01 Å on average. One Ca atom moves into the empty site and leaves its own, so the defect is an antisite beside a vacancy of Ca. The distances that shorten by 0.4 Å or more, to under 3.6 Å, are 1 Ca–Sr from 7.35 to 3.49 Å, 1 Ca–O from 6.39 to 2.43 Å, 1 Ca–O from 5.09 to 2.45 Å, 2 Ca–O from 5.78 to 2.47 Å, 2 Ca–Mn from 5.71 to 3.22 Å, 2 Ca–Mn from 6.89 to 3.28 Å and 8 more, which may include new bonds.", "A learned potential (PET-OMat) gave DFT its first guesses, and found no other low minimum by pushing the atoms around this vacancy. The potential also relaxed nearby atoms of other elements into the empty site. Only its lowest result was a further starting structure for DFT, with one Ca moved in from 4.0 Å away. That led to the lowest form. No run began with a new bond between the anions around the site that the Ca left, which might lower the form with the moved Ca. A form with the site still empty could persist behind a barrier, which wasn't calculated. Such a starting structure might lower another site too. Such a search can miss a still lower form. Also relaxed: Sr2, 1.81 eV higher (its largest move is O's 0.24 Å); Sr1 from its first guess, 1.91 eV higher (its largest move is O's 0.23 Å). Part of that comparison is only on the relaxation's coarser k-points.", "The remaining notes are on the crystal's structure and ground state.", "The magnetic order is undecided, since the lowest states are too close to rank with confidence.", "The ground state's Fermi level lies about 0.8 eV above a gap of about 0.4 eV, with 2 electrons between them for every 15 atoms."]}, "run_times": {"this_property": ["The learned potential PET-OMat, relaxations of a supercell with a vacancy (74 atoms, 2 defect positions): 51 s on 16 vCPUs (Intel Xeon).", "r²SCAN relaxation in a fixed cell, 2 runs (74 atoms, 16 k-points, spin-polarised): 3.1 min (6 steps) and 3.2 min (7 steps) on 16 vCPUs (AMD EPYC).", "r²SCAN single point, 4 runs (spin-polarised): from 1.9 min (15 atoms, 700 k-points) to 10 min (74 atoms, 140 k-points) on 16 vCPUs, summing to 18 min.", "r²SCAN single point (15 atoms, 80 k-points, spin-polarised): 65 s on 4 vCPUs (Intel Xeon).", "r²SCAN relaxation in a fixed cell, 2 runs (16 k-points, spin-polarised, 7 steps): 3.9 min (74 atoms) and 6.7 min (75 atoms) on 16 vCPUs (Intel Xeon).", "r²SCAN single point, 2 runs (74 atoms, spin-polarised): 95 s (16 k-points) and 12 min (140 k-points) on 16 vCPUs (Intel Xeon).", "Together these used 13 vCPU-hours.", "Its runs, timed or not, include those on the perfect crystal, but not any shared ones behind its element's energy.", "Besides those, the learned potential PET-OMat, relaxations with an atom of another element moved into the empty site: 14 min on 16 vCPUs (AMD EPYC), for 64 vacancies at once."]}}